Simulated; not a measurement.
{"material": "amorphous C₇₀Si₃₀ at 2.770 g/cm³", "nominal_atomic_percent": {"C": 70.0, "Si": 30.0}, "how_its_cells_were_made": "Learned potentials (NEPs) cooled 6 melts of about 100 atoms (starting temperature 4100 to 4300 K) at 9.4 to 570 K/ps, at the stated density. Of several coolings of each, the amorphous one of lowest energy was annealed by the learned potential PET-MAD. The amorphous ones were 2 from NEP89 and 1 from the NEP fitted to PBEsol. VASP, in r²SCAN+rVV10 without spin, then relaxed each glass's atoms at 0 K. Springs hindered gas molecules from forming while it was hot. The density is an input. So fast a quench leaves far more dangling bonds than a real film has, and the composition may really crystallise or unmix.", "cell": "Number 3 of 3. One cell's values scatter about the glass's.", "atoms_in_the_cell": {"C": 70, "Si": 30}, "structure": {"method": "A learned potential's quench, last relaxed in r²SCAN+rVV10 by our DFT code.", "cubic_cell_side_angstrom": 10.03, "positions_angstrom": {"C": [[5.08, 1.22, 9.24], [7.5, 9.34, 3.59], [2.08, 8.24, 9.51], [8.31, 1.23, 1.99], [3.07, 0.26, 0.31], [4.78, 8.97, 1.82], [1.88, 1.85, 1.87], [1.94, 4.41, 4.78], [0.07, 5.32, 9.71], [1.27, 4.53, 10.0], [8.5, 5.46, 1.92], [8.31, 9.73, 2.33], [6.08, 0.32, 7.17], [5.26, 3.23, 1.28], [3.13, 9.19, 9.45], [8.75, 0.96, 5.71], [2.32, 3.28, 5.73], [6.55, 0.28, 4.05], [1.31, 8.13, 5.4], [0.2, 8.09, 4.26], [5.96, 4.67, 3.42], [0.25, 6.1, 8.35], [4.02, 2.54, 0.98], [3.92, 1.37, 0.03], [4.87, 7.5, 4.36], [5.08, 0.2, 8.29], [1.08, 5.61, 5.43], [1.66, 3.26, 7.11], [4.14, 9.19, 8.4], [5.25, 2.31, 3.74], [3.24, 2.65, 9.7], [6.73, 2.53, 8.12], [5.35, 6.13, 0.84], [3.07, 2.71, 2.08], [5.65, 6.53, 7.67], [2.9, 6.67, 6.87], [5.91, 2.31, 9.23], [7.83, 6.94, 5.08], [1.83, 6.82, 5.84], [5.81, 9.14, 1.17], [0.47, 1.03, 3.75], [7.94, 7.32, 9.94], [8.88, 9.72, 6.35], [4.48, 8.55, 5.47], [9.64, 1.55, 4.8], [4.42, 1.82, 4.75], [9.05, 4.91, 3.2], [1.51, 0.82, 6.79], [7.52, 2.11, 2.72], [6.84, 1.6, 7.1], [1.18, 1.91, 7.65], [3.06, 4.83, 3.81], [7.4, 3.72, 8.28], [6.07, 3.35, 0.16], [6.43, 1.53, 3.48], [2.51, 0.91, 5.84], [1.1, 9.49, 1.41], [3.14, 2.13, 5.4], [0.91, 8.47, 0.37], [9.43, 2.9, 4.84], [0.95, 2.03, 2.96], [2.58, 5.21, 9.5], [8.11, 3.16, 5.47], [3.53, 3.76, 2.86], [0.65, 1.58, 8.96], [7.01, 4.36, 9.54], [2.09, 0.45, 1.29], [8.28, 0.18, 9.45], [7.78, 1.86, 6.06], [5.07, 3.57, 2.79]], "Si": [[8.65, 4.29, 0.39], [1.99, 6.69, 8.52], [8.57, 8.59, 4.98], [9.57, 6.28, 4.38], [7.28, 6.41, 6.75], [2.81, 9.3, 4.92], [7.75, 9.53, 7.78], [8.78, 7.33, 8.26], [0.1, 9.45, 2.92], [3.65, 5.73, 0.88], [6.63, 7.59, 3.72], [7.57, 9.02, 0.67], [0.57, 9.26, 6.94], [4.68, 5.56, 4.56], [2.25, 6.22, 2.59], [0.07, 9.76, 9.2], [4.38, 5.3, 6.88], [6.61, 5.96, 2.16], [5.32, 0.19, 5.42], [7.62, 3.77, 3.72], [8.77, 1.83, 0.26], [8.23, 4.37, 6.84], [0.46, 3.72, 3.64], [3.64, 8.15, 3.0], [3.2, 3.88, 8.32], [1.46, 2.74, 0.16], [9.51, 6.72, 0.85], [6.41, 6.2, 9.43], [4.35, 7.86, 7.17], [0.42, 4.78, 7.03]]}}, "density": {"method": "It's an input.", "g_per_cm3": 2.77}, "pressure": {"method": "The static pressure at that density, in r²SCAN+rVV10 by our DFT code.", "known_error": "It was within 1.5 GPa of VASP's in 19 films. It depends on the quench, and isn't a prediction of a deposited film's stress.", "gpa": 2.8}, "thermal_conductivity": {"method": "Calculated by the harmonic theory of Allen and Feldman, in r²SCAN+rVV10 without spin, by our plane-wave PAW DFT code. That relaxed the cell's atoms again at its volume, to 0.003 eV/Å, and found its force constants by perturbation theory, at 500 eV and the k-point (¼, ¼, ¼). They were interpolated to 4×4×4 wavevectors. The long-ranged forces of the Born charges are left out in this cell, where the filled and empty levels at that k-point, which may be a defect's, lie within 0.5 eV, and the levels there are smeared by 0.05 eV. A mode's diffusivity sums its couplings to the others by the heat flux, and we gave that sum's delta function a Gaussian's standard deviation of 2 meV, which is four spacings of the lower half of the modes. The modes have Bose–Einstein statistics, and the structure is frozen at every temperature. Anharmonicity, the long free paths of sound waves, any electrons' heat and a film's interfaces are left out.", "known_error": "It failed its check, and can read far too low. For 17 films of silicon nitride, silicon and carbon at room temperature, it gave a median 0.7 of the measured value, and 0.4 to 1.0 for eight in ten. It told them apart no better than one constant does. Hydrogenated silicon came out at a third of the measured value, and a bulk diamond-like carbon at under a tenth. Three carbon films read 0.8 to 1.5 at room temperature, and 0.4 to 0.9 at 100 K.", "cautions": ["Some of these results are doubtful; see the notes after them."], "at_300_k_w_per_m_k": 1.2, "along_x_y_and_z_at_300_k_w_per_m_k": [1.23, 1.14, 1.24], "by_temperature_w_per_m_k": {"100 K": 0.451, "150 K": 0.731, "200 K": 0.941, "250 K": 1.09, "300 K": 1.2, "400 K": 1.35, "500 K": 1.43, "600 K": 1.48}, "notes_on_the_results": {"cautions": ["In this cell, halving or doubling the Gaussian changes the value at 100 K by 18%."]}}, "notes_on_the_results": {"remarks": ["3 of the 6 melts ended with crystallites or stacked layers, and are left out."]}, "run_times": ["r²SCAN+rVV10 relaxation, perturbation theory and Allen–Feldman sums in our DFT code (100 atoms): 395 s on 16 vCPUs (AMD EPYC)."]}